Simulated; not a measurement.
{"formula": "KYbMo2O8", "space_group": "Pbcn", "property": "electric field gradients and quadrupole couplings", "method": {"name": "r²SCAN", "program": "dft", "known_error": "In our tests on 74 crystals, none a known magnet or with a U, 83 quadrupole couplings lay typically 10% from the measured ones, but small ones can be far off, and in four salts with nearly degenerate d orbitals Fe's Mössbauer splittings were mostly 1.6 to 3 times too large."}, "notes": ["The gradients are for atoms at rest. Vzz is the tensor's principal value of largest size. A coupling is the size of eQVzz/h, for the isotope's tabulated quadrupole moment Q (Stone, IAEA, INDC(NDS)-0833, 2021). A site's number counts its element's sites in the structure's order.", "Spin–orbit coupling is left out, which can move the gradients at and beside Yb. In our tests it moved some heavy elements' by next to nothing, and Bi's in Bi₂Se₃ by over half.", "The gradients are those of the magnetic state, whose order, uneven filling of the orbitals or slight distortion can give a site a gradient or an asymmetry that the structure's symmetry forbids. Where it makes a site's atoms differ, the largest is given. An NQR line leaves out the hyperfine field of that order, which would split it.", "The remaining notes are on the crystal's structure and ground state.", "r²SCAN binds trivalent Yb too weakly, by about 0.6 eV for each Yb atom beyond its usual error, and divalent YbCl₂ by 0.4, in our tests against measurement. It also puts Yb's filled 4f levels too high, which narrows the gap of a compound of divalent Yb or closes it.", "Beside the open 4f shell of trivalent Ce, Eu or Yb, the gap in r²SCAN usually opens at the 4f levels, and was 4 to 8 times too narrow in our tests on five oxides.", "r²SCAN can choose the wrong magnetic order, or give one to a crystal that really has none."], "caution": "Some of these results are doubtful; see the notes after them.", "values": {"sites": {"K": {"Vzz_1e21_V_per_m2": 1.47, "asymmetry": 0.29, "Vzz_axis": "at 64° to its shortest bond (to O)", "isotope": "39K", "quadrupole_coupling_size_MHz": 2.14, "highest_NQR_line_MHz": 1.09}, "Yb": {"Vzz_1e21_V_per_m2": null}, "Mo": {"Vzz_1e21_V_per_m2": -8.81, "asymmetry": 0.4, "isotope": "95Mo", "quadrupole_coupling_size_MHz": 4.69, "highest_NQR_line_MHz": 1.36}, "O1": {"Vzz_1e21_V_per_m2": 0.71, "asymmetry": 0.98, "isotope": "17O", "quadrupole_coupling_size_MHz": 0.44, "highest_NQR_line_MHz": 0.117}, "O2": {"Vzz_1e21_V_per_m2": 2.71, "asymmetry": 0.76, "isotope": "17O", "quadrupole_coupling_size_MHz": 1.68, "highest_NQR_line_MHz": 0.462}, "O3": {"Vzz_1e21_V_per_m2": 3.26, "asymmetry": 0.51, "isotope": "17O", "quadrupole_coupling_size_MHz": 2.02, "highest_NQR_line_MHz": 0.578}, "O4": {"Vzz_1e21_V_per_m2": 3.29, "asymmetry": 0.67, "isotope": "17O", "quadrupole_coupling_size_MHz": 2.04, "highest_NQR_line_MHz": 0.57}}}, "structure": {"cell": {"a": 5.04, "b": 18.501, "c": 7.825}, "sites": [["K", "4c", 0, 0.2256, 0.25], ["Yb", "4c", 0, 0.996, 0.25], ["Mo", "8d", 0.0219, 0.4006, 0.5105], ["O", "8d", 0.1054, 0.3143, 0.9839], ["O", "8d", 0.2353, 0.4033, 0.3313], ["O", "8d", 0.2428, 0.4077, 0.6887], ["O", "8d", 0.2491, 0.0331, 0.5041]], "relaxed_in": "r²SCAN", "starting_structure": "a measured one from the Crystallography Open Database"}, "ground_state": {"method": "r²SCAN", "program": "dft", "energy_above_hull_meV_per_atom": 0, "magnetic_order": "ferromagnetic", "kind_of_order_is_decided_in_this_method": false}, "notes_on_the_results": {"notes": ["In 10²¹ V/m², Vzz comes out as −10.3 (asymmetry 0.41) at Yb. That isn't given as a value, since the f shell may be partly filled, and this calculation can't be relied on for which of its orbitals are filled.", "Where the asymmetry is near 1, Vzz's sign and axis say little.", "The remaining notes are on the crystal's structure and ground state.", "The magnetic order is undecided, since the lowest states are too close to rank with confidence.", "The gap depends on the order: in r²SCAN and on the same k-points, another state, with opposed spins and no net moment, has a gap that is 0.13 eV wider."]}, "run_times": {"this_property": ["r²SCAN single point with electric field gradients (48 atoms, 48 k-points, spin-polarised): 4.5 min on 16 vCPUs (AMD EPYC)."]}}